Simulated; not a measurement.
{"formula": "Ba2Ca(VO)2(PO4)4", "space_group": "Pc", "property": "effective masses", "method": {"name": "r²SCAN without spin–orbit coupling or phonons, as the bare bands' conductivity masses, averaged over each edge's carriers at 300 K", "program": "The DFT code and BoltzTraP2 26.3.1"}, "notes": ["A carrier's mass is the harmonic mean over directions.", "The distance to the next band is the least at one k-point, among the states within 0.1 eV of the edge.", "A density-of-states mass gives the effective density of states at 300 K, and can lie under the conductivity mass where a band isn't parabolic.", "Values are capped at 50 mₑ. A heavier mass is only rough, and the interpolation's noise can make it far too light.", "Coordinates of k are in the reciprocal axes of the conventional cell.", "The remaining notes are on the crystal's structure and ground state.", "In our tests on thirteen oxides of pentavalent V, the gap in r²SCAN was from 13% narrower than the measured one to 30% wider, and more often wider."], "caution": "Some of these results are doubtful; see the notes after them.", "structure": {"cell": {"a": 7.269, "b": 7.04, "c": 14.426, "beta": 103.04}, "sites": [["Ba", "2a", 0, 0.0145, 0], ["Ba", "2a", 0.2445, 0.4687, 0.1469], ["Ca", "2a", 0.4561, 0.2752, 0.922], ["V", "2a", 0.4679, 0.2271, 0.4059], ["V", "2a", 0.7904, 0.2692, 0.7437], ["P", "2a", 0.0886, 0.4711, 0.3793], ["P", "2a", 0.1794, 0.0453, 0.769], ["P", "2a", 0.4982, 0.0338, 0.5797], ["P", "2a", 0.7574, 0.467, 0.5759], ["O", "2a", 0.1507, 0.3624, 0.947], ["O", "2a", 0.1622, 0.0976, 0.191], ["O", "2a", 0.2811, 0.0347, 0.3707], ["O", "2a", 0.2874, 0.2262, 0.761], ["O", "2a", 0.2844, 0.4061, 0.3544], ["O", "2a", 0.347, 0.1863, 0.5537], ["O", "2a", 0.4243, 0.1675, 0.0728], ["O", "2a", 0.575, 0.2139, 0.3234], ["O", "2a", 0.5998, 0.4296, 0.4833], ["O", "2a", 0.6065, 0.0472, 0.4931], ["O", "2a", 0.6425, 0.074, 0.6725], ["O", "2a", 0.6496, 0.4535, 0.6602], ["O", "2a", 0.6969, 0.275, 0.8345], ["O", "2a", 0.8383, 0.3411, 0.0647], ["O", "2a", 0.9012, 0.3062, 0.6026], ["O", "2a", 0.9756, 0.4618, 0.7799], ["O", "2a", 0.9784, 0.0934, 0.7861], ["O", "2a", 0.9935, 0.3122, 0.417]], "relaxed_in": "r²SCAN", "starting_structure": "a calculated one from the Materials Project"}, "values": {"electron_mass_mₑ": "over 50", "electron_masses_by_direction_mₑ": {"along b": 40, "at 2° from a": "over 50", "at 2° from the normal to the ab plane": "over 50"}, "electron_density_of_states_mass_mₑ": 20, "effective_density_of_conduction_states_at_300_K_per_cm3": 2.3e+21, "conduction_bottom_at": "zone-boundary point k = (0.5, 0, 0)", "distance_to_the_next_conduction_band_eV": 0.0, "hole_mass_mₑ": 19, "hole_masses_by_direction_mₑ": {"along b": 9.9, "at 16° from the normal to the ab plane": 26, "at 16° from a": "over 50"}, "hole_density_of_states_mass_mₑ": 11, "effective_density_of_valence_states_at_300_K_per_cm3": 8.9e+20, "valence_top_at": "zone-boundary point k = (0.5, 0.5, 0)", "distance_to_the_next_valence_band_eV": 0.0}, "ground_state": {"method": "r²SCAN", "program": "dft", "energy_above_hull_meV_per_atom": 16, "magnetic_order": "none"}, "notes_on_the_results": {"notes": ["Electrons, whose edge lies at the zone-boundary point k = (0.5, 0, 0): 40.0 mₑ along b, 430 at 2° from a and 550 at 2° from the normal to the ab plane, with a harmonic mean of 100. Their density-of-states mass, with all bands and valleys, is 20.3 mₑ. At the edge's own wavevector, the next band lies 0.01 eV higher. Among the states within 0.1 eV of the edge, that vertical distance falls to zero.", "Holes, whose edge lies at the zone-boundary point k = (0.5, 0.5, 0): 9.89 mₑ along b, 26.1 at 16° from the normal to the ab plane and 63 at 16° from a, with a harmonic mean of 19.3. Their density-of-states mass, with all bands and valleys, is 10.8 mₑ. At the edge's own wavevector, the next band lies 0.05 eV lower. Among the states within 0.1 eV of the edge, that vertical distance falls to zero."], "on_the_method": {"known_error": "We have no test on bands as narrow as its electrons' and holes', whose masses depend strongly on the functional, and whose real carriers often hop as small polarons."}}, "run_times": {"this_property": ["r²SCAN single point with band energies, 5 runs (54 atoms, 18 k-points): from 20 s (bands at 5 k-points) to 4.5 min (bands at 320 k-points) on 16 vCPUs (AMD EPYC), summing to 11 min.", "BoltzTraP2, band interpolation and Boltzmann transport (54 atoms, 13 bands, 78 irreducible k-points): 5 s on 4 vCPUs (AMD EPYC).", "Together these used 2.9 vCPU-hours."]}}